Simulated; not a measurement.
{"material": "amorphous SiO₂/largely crystalline HfO₂ with an oxide layer of 75% Sr and 25% Mo", "family": "dipole layers between amorphous silica and largely crystalline hafnia", "design": {"dopant": "Sr", "codopant": "Mo", "share": 25}, "added_cations_1e14_per_cm2": {"Mo": 1.81, "Sr": 5.44}, "method": "Learned potentials made this structure. NEP89 quenched the two films, and PET-MAD relaxed them, and then, with every mass set to 25 u, melted the middle of the stack at 5000 K, held it at 3200 K for 4.5 ps, cooled it to 1400 K in 9 ps and then to 100 K, and relaxed it. r²SCAN at 500 eV (PAW, Γ point, dipole correction) then relaxed it for up to 12 steps, towards 0.12 eV/Å. Atoms tagged 0 stayed where the potentials put them, and those tagged 2 moved as one body. The undoped stacks' and crystalline oxides' values were calculated beforehand in the DFT code, with the same PAW files. A threshold shift is the vacuum step of a blank, which is the same stack with a layer of HfO₂, less this stack's.", "check_against_measurements": "This method missed its check: for six elements, differences between mean shifts were 0.32 V off, where 0.25 was allowed and predicting no change gives 0.44. That supports a large change's direction, and not its size. The other quantities are unchecked. No measured shift was compared for Mo. Measured with Sr alone, in other stacks: the most negative of five caps of unknown dose (Kirsch et al., Applied Physics Letters, 2008), whose shifts were 0.25 to 0.6 V in size (Sivasubramani et al., VLSI Symposium 2007).", "limits": "There is no silicon channel, gate metal or fixed charge, and the layer was put at the interface by hand. The potentials have no explicit long-range electrostatics. PET-MAD's energies favour large dipoles more than r²SCAN's do, so it probably exaggerates differences between layers. The slab's free faces can set its gap. The melt's height is fixed by an assumed volume for each oxide, which the added thickness mostly repeats.", "note": "This is one small glass. Its step scatters from glass to glass by 0.6 to 1.2 V, depending on the layer, so only the mean of many is a prediction. A state's shares are as the DFT code divides it among the atoms, and another division would give other shares.", "zero_of_the_shifts": "The blank only adds HfO₂ to HfO₂, which should shift nothing, yet its vacuum step lies 0.26 ± 0.05 V from that of the stack with no layer, for an unknown cause. So the zero of these shifts is unsure by about that much, and those from the blank were mostly more negative than the measured ones.", "threshold_shift_of_all_cells_V": {"mean": -0.851, "standard_error": 0.081, "cells": 127, "mean_from_the_stack_with_no_layer": -0.588}, "r2SCAN": {"vacuum_step_hafnia_less_silica_eV": -0.573, "slab_gap_eV": 3.193, "highest_filled_state_shares": {"Si": 0.0, "O": 0.95, "Hf": 0.05, "Sr": 0.0, "Mo": 0.0}, "lowest_empty_state_shares": {"Si": 0.0, "O": 0.41, "Hf": 0.03, "Sr": 0.01, "Mo": 0.55}, "threshold_shift_V": -1.222, "largest_force_left_eV_per_angstrom": 0.591, "dopants": {"Mo": {"effective_coordination_number": 3.98, "oxygen_bond_angstrom": 1.791, "share_of_its_oxygens_on_Si": 0.0, "share_of_its_oxygens_on_Hf": 0.5}, "Sr": {"effective_coordination_number": 5.45, "oxygen_bond_angstrom": 2.538, "share_of_its_oxygens_on_Si": 0.31, "share_of_its_oxygens_on_Hf": 0.62}}, "Si_O_Si_bridges": 46, "oxygens_on_one_Si": 4, "O_O_bonds": 0}, "structure_from_the_learned_potentials": {"cell_angstrom": [10.5, 10.5, 29.0], "elements": "Si O O Si O O Si O O O O O O O O O O O Si Si O Si O O O O Si Si O O Si O O Si Si O Si O Si Si O O O O Si Si O O O O O O O Si Si O O O Si Si Si O O Si O O O Si O O O Si O O O O Hf O O O O Hf O O O O Hf O O O O O O Hf O Hf O O Hf O O O O Hf Hf Hf Hf Hf O Hf Hf Hf Hf O Hf Hf Hf O Hf O O O O Hf O Hf O O O O O O O O O O Hf O O Hf O Hf O O O O Sr Mo O Sr O O O Sr Sr O O O Mo Sr O O O Sr", "tags": "00100110100011011001000010011011101100100111100001101101110010010111010111121121111211222212122221221222112121112122112211122111221212221122211211111111111111111111", "positions_angstrom": [[9.808, 4.388, 5.841], [6.827, 3.411, 7.635], [10.299, 5.599, 9.704], [0.954, 9.727, 6.288], [6.502, 7.398, 5.292], [4.705, 6.621, 9.856], [2.924, 4.448, 8.929], [2.878, 5.903, 8.197], [8.576, 7.546, 9.628], [0.759, 0.532, 5.303], [5.803, 4.938, 5.844], [9.678, 7.114, 7.296], [4.875, 5.15, 12.178], [4.245, 10.462, 13.625], [9.866, 4.404, 7.456], [3.537, 8.617, 8.943], [9.68, 1.401, 11.85], [4.779, 7.23, 7.129], [6.358, 0.833, 6.276], [8.784, 0.254, 11.052], [8.28, 4.0, 5.447], [10.03, 7.358, 5.733], [0.396, 3.266, 5.348], [7.738, 0.859, 7.175], [6.24, 4.217, 10.118], [0.888, 8.255, 5.607], [6.811, 3.658, 6.038], [9.678, 6.804, 10.568], [4.763, 10.38, 10.81], [4.859, 0.7, 6.992], [10.478, 4.199, 8.927], [2.971, 7.002, 11.89], [8.358, 5.739, 14.38], [3.263, 0.778, 7.427], [5.806, 3.282, 8.862], [2.997, 4.756, 10.527], [3.914, 7.117, 8.473], [10.159, 9.804, 7.31], [5.789, 1.152, 10.873], [6.037, 6.415, 6.488], [4.265, 3.652, 8.454], [9.81, 4.043, 12.679], [5.866, 1.752, 9.371], [1.523, 3.742, 8.672], [3.933, 5.945, 11.109], [0.844, 1.93, 6.153], [7.196, 6.24, 7.646], [6.655, 10.052, 5.295], [10.175, 5.834, 5.166], [1.376, 2.809, 11.97], [0.543, 7.578, 10.938], [2.39, 1.992, 6.716], [8.853, 6.334, 11.904], [1.78, 8.147, 11.767], [7.415, 8.677, 5.69], [9.078, 9.368, 11.729], [9.876, 3.18, 10.042], [3.12, 0.723, 9.046], [9.21, 0.554, 7.822], [8.287, 7.394, 8.065], [10.334, 2.863, 11.591], [6.299, 2.237, 5.432], [8.869, 8.301, 5.045], [3.486, 9.905, 9.921], [10.222, 1.77, 7.353], [7.249, 4.181, 12.546], [7.217, 0.659, 11.358], [5.924, 3.962, 11.694], [7.6, 8.695, 7.332], [9.042, 0.4, 9.427], [2.43, 9.941, 6.956], [8.551, 5.065, 12.951], [2.715, 2.572, 20.034], [2.855, 5.385, 20.283], [5.173, 2.819, 18.905], [6.259, 8.997, 23.944], [2.852, 9.18, 18.282], [4.955, 5.379, 18.062], [2.761, 9.0, 23.945], [4.359, 0.056, 18.337], [1.087, 5.202, 18.136], [8.146, 6.872, 19.748], [6.895, 3.432, 16.665], [4.506, 6.594, 21.941], [7.85, 5.739, 18.108], [9.477, 2.872, 16.139], [4.504, 2.596, 23.517], [9.757, 6.558, 23.902], [1.008, 9.319, 22.132], [2.758, 3.745, 23.955], [9.685, 5.544, 20.374], [6.255, 1.303, 23.888], [1.589, 1.402, 17.89], [2.758, 10.434, 22.412], [1.0, 1.348, 21.932], [6.26, 10.434, 22.415], [4.504, 1.344, 21.932], [9.436, 0.587, 17.176], [9.759, 10.438, 22.418], [9.759, 9.002, 23.95], [7.012, 0.85, 17.818], [4.509, 9.317, 22.126], [8.008, 1.347, 21.936], [4.509, 7.85, 23.522], [1.213, 1.348, 19.831], [6.184, 9.353, 18.276], [1.005, 2.596, 23.522], [1.138, 8.393, 15.236], [6.252, 3.745, 23.945], [1.012, 6.291, 19.704], [8.038, 0.958, 19.74], [4.372, 1.372, 19.847], [8.01, 7.85, 23.523], [6.324, 5.325, 20.32], [6.256, 5.185, 22.421], [2.756, 5.186, 22.428], [4.521, 6.601, 19.613], [9.668, 8.312, 15.615], [1.008, 7.852, 23.527], [9.756, 1.306, 23.893], [7.532, 1.183, 15.048], [2.564, 10.426, 20.148], [1.177, 6.443, 15.049], [9.758, 5.188, 22.429], [8.011, 6.596, 21.94], [9.367, 9.042, 17.496], [9.906, 7.563, 18.849], [6.251, 7.814, 19.739], [8.008, 4.07, 22.135], [8.012, 9.319, 22.13], [8.163, 2.829, 19.117], [2.758, 6.557, 23.898], [4.516, 8.035, 17.968], [2.754, 1.303, 23.883], [1.007, 4.072, 22.14], [6.261, 6.555, 23.893], [0.633, 1.608, 16.175], [6.169, 0.272, 20.289], [4.503, 4.068, 22.13], [8.006, 2.599, 23.522], [9.755, 3.747, 23.954], [6.662, 4.13, 18.717], [2.567, 7.736, 19.558], [1.004, 6.599, 21.944], [1.108, 9.001, 17.292], [7.433, 8.383, 16.992], [8.253, 8.336, 13.65], [7.896, 1.903, 16.532], [1.76, 3.072, 15.483], [1.804, 4.599, 13.663], [5.554, 10.058, 16.118], [1.388, 8.671, 13.206], [9.906, 0.47, 20.271], [1.972, 0.69, 12.916], [2.98, 3.832, 17.874], [0.988, 0.125, 14.977], [3.221, 8.618, 15.635], [5.795, 8.003, 14.244], [4.695, 9.294, 14.839], [6.347, 6.355, 16.187], [2.342, 9.508, 11.013], [5.318, 2.44, 11.818], [8.127, 9.441, 19.142], [9.914, 5.381, 16.47]]}, "structure_after_r2SCAN": {"cell_angstrom": [10.5, 10.5, 29.0], "elements": "Si O O Si O O Si O O O O O O O O O O O Si Si O Si O O O O Si Si O O Si O O Si Si O Si O Si Si O O O O Si Si O O O O O O O Si Si O O O Si Si Si O O Si O O O Si O O O Si O O O O Hf O O O O Hf O O O O Hf O O O O O O Hf O Hf O O Hf O O O O Hf Hf Hf Hf Hf O Hf Hf Hf Hf O Hf Hf Hf O Hf O O O O Hf O Hf O O O O O O O O O O Hf O O Hf O Hf O O O O Sr Mo O Sr O O O Sr Sr O O O Mo Sr O O O Sr", "tags": "00100110100011011001000010011011101100100111100001101101110010010111010111121121111211222212122221221222112121112122112211122111221212221122211211111111111111111111", "positions_angstrom": [[9.808, 4.388, 5.841], [6.827, 3.411, 7.635], [10.296, 5.56, 9.716], [0.954, 9.727, 6.288], [6.502, 7.398, 5.292], [4.774, 6.587, 9.797], [2.928, 4.449, 8.937], [2.878, 5.903, 8.197], [8.589, 7.517, 9.628], [0.759, 0.532, 5.303], [5.803, 4.938, 5.844], [9.678, 7.114, 7.296], [4.942, 5.131, 12.159], [4.09, 10.024, 13.329], [9.866, 4.404, 7.456], [3.538, 8.607, 8.963], [9.687, 1.351, 11.823], [4.779, 7.23, 7.129], [6.358, 0.833, 6.276], [8.806, 0.185, 11.047], [8.28, 4.0, 5.447], [10.03, 7.358, 5.733], [0.396, 3.266, 5.348], [7.738, 0.859, 7.175], [6.282, 4.221, 10.097], [0.888, 8.255, 5.607], [6.811, 3.658, 6.038], [9.72, 6.805, 10.565], [4.798, 10.379, 10.753], [4.859, 0.7, 6.992], [10.475, 4.182, 8.92], [3.076, 7.029, 11.803], [8.613, 5.523, 14.414], [3.263, 0.778, 7.427], [5.809, 3.284, 8.861], [3.047, 4.757, 10.537], [3.914, 7.117, 8.473], [10.159, 9.804, 7.31], [5.83, 1.136, 10.858], [6.037, 6.415, 6.488], [4.265, 3.652, 8.454], [9.943, 3.967, 12.571], [5.888, 1.759, 9.366], [1.529, 3.743, 8.679], [4.024, 5.943, 11.074], [0.844, 1.93, 6.153], [7.196, 6.24, 7.646], [6.655, 10.052, 5.295], [10.175, 5.834, 5.166], [1.44, 2.648, 11.71], [0.62, 7.571, 10.811], [2.39, 1.992, 6.716], [8.988, 6.321, 11.937], [1.827, 8.103, 11.703], [7.415, 8.677, 5.69], [9.137, 9.32, 11.748], [9.844, 3.113, 9.959], [3.109, 0.72, 9.039], [9.21, 0.554, 7.822], [8.287, 7.394, 8.065], [10.378, 2.776, 11.476], [6.299, 2.237, 5.432], [8.869, 8.301, 5.045], [3.486, 9.912, 9.929], [10.222, 1.77, 7.353], [7.357, 4.203, 12.503], [7.238, 0.591, 11.337], [6.023, 3.962, 11.677], [7.6, 8.695, 7.332], [9.042, 0.35, 9.418], [2.43, 9.941, 6.956], [8.72, 5.014, 12.919], [3.294, 1.971, 19.978], [3.423, 4.832, 20.081], [5.715, 2.338, 18.812], [6.852, 8.432, 23.762], [3.469, 8.638, 18.005], [5.488, 4.882, 17.903], [3.354, 8.434, 23.764], [4.956, -0.485, 18.145], [1.615, 4.726, 17.924], [8.705, 6.334, 19.621], [7.272, 2.83, 16.47], [5.098, 6.029, 21.76], [8.328, 5.328, 17.906], [9.902, 2.485, 16.237], [5.097, 2.031, 23.336], [10.35, 5.993, 23.721], [1.6, 8.753, 21.951], [3.35, 3.18, 23.774], [10.255, 4.985, 20.179], [6.848, 0.738, 23.707], [2.181, 1.18, 17.726], [3.351, 9.868, 22.23], [1.592, 0.783, 21.751], [6.852, 9.869, 22.234], [5.096, 0.778, 21.75], [9.936, 0.222, 17.463], [10.352, 9.873, 22.237], [10.352, 8.436, 23.769], [7.483, 0.296, 17.699], [5.101, 8.751, 21.945], [8.601, 0.782, 21.755], [5.102, 7.285, 23.34], [1.802, 0.759, 19.644], [6.732, 8.827, 18.27], [1.598, 2.031, 23.341], [1.576, 8.022, 15.18], [6.845, 3.18, 23.764], [1.56, 5.775, 19.512], [8.671, 0.441, 19.527], [4.965, 0.826, 19.684], [8.603, 7.285, 23.341], [6.923, 4.778, 20.142], [6.848, 4.62, 22.24], [3.349, 4.62, 22.246], [5.068, 6.081, 19.463], [10.185, 7.713, 15.702], [1.601, 7.287, 23.346], [10.348, 0.74, 23.711], [8.367, 0.522, 15.03], [3.158, 9.854, 19.909], [1.77, 6.102, 14.899], [10.35, 4.623, 22.247], [8.604, 6.031, 21.759], [9.951, 8.622, 17.492], [10.472, 7.034, 18.718], [6.781, 7.27, 19.664], [8.601, 3.505, 21.954], [8.604, 8.754, 21.948], [8.64, 2.312, 18.871], [3.351, 5.992, 23.717], [5.18, 7.503, 17.74], [3.346, 0.738, 23.702], [1.6, 3.506, 21.959], [6.854, 5.989, 23.711], [1.018, 1.254, 16.138], [6.773, -0.258, 20.109], [5.096, 3.502, 21.949], [8.598, 2.034, 23.341], [10.348, 3.182, 23.773], [7.173, 3.666, 18.488], [3.178, 7.166, 19.271], [1.596, 6.034, 21.763], [1.567, 8.662, 17.302], [7.874, 8.205, 16.748], [8.609, 8.606, 13.977], [8.373, 1.404, 16.506], [1.968, 2.387, 14.863], [2.15, 4.269, 13.393], [5.778, 10.385, 15.541], [1.385, 8.452, 13.178], [10.503, -0.123, 20.114], [1.816, 0.594, 12.978], [3.544, 3.362, 17.956], [0.999, -0.339, 15.04], [3.609, 8.495, 15.774], [6.108, 7.96, 14.164], [4.921, 9.221, 14.649], [6.719, 6.15, 16.054], [2.344, 9.515, 11.017], [5.417, 2.438, 11.824], [8.68, 8.809, 19.093], [10.352, 5.086, 16.319]]}, "run_times": ["melt and quench of 2 cells with the learned potential PET-MAD, 64 runs (164 atoms): 2,013 to 4,847 s each on 4 vCPUs (AMD EPYC, Intel Xeon).", "r²SCAN relaxation, 128 runs (164 atoms): 104 to 1,006 s each on 16 vCPUs (AMD EPYC, Intel Xeon).", "HSE06 single point, 4 runs (164 atoms): 482 to 941 s each on 16 vCPUs (AMD EPYC, Intel Xeon)."]}